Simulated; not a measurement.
{"material": "amorphous SiO₂/largely crystalline HfO₂ with an oxide layer of 75% Lu and 25% Ba", "family": "dipole layers between amorphous silica and largely crystalline hafnia", "design": {"dopant": "Lu", "codopant": "Ba", "share": 25}, "added_cations_1e14_per_cm2": {"Ba": 1.81, "Lu": 5.44}, "method": "Learned potentials made this structure. NEP89 quenched the two films, and PET-MAD relaxed them, and then, with every mass set to 25 u, melted the middle of the stack at 5000 K, held it at 3200 K for 4.5 ps, cooled it to 1400 K in 9 ps and then to 100 K, and relaxed it. r²SCAN at 500 eV (PAW, Γ point, dipole correction) then relaxed it for up to 12 steps, towards 0.12 eV/Å. Atoms tagged 0 stayed where the potentials put them, and those tagged 2 moved as one body. The undoped stacks' and crystalline oxides' values were calculated beforehand in the DFT code, with the same PAW files. A threshold shift is the vacuum step of a blank, which is the same stack with a layer of HfO₂, less this stack's.", "check_against_measurements": "This method missed its check: for six elements, differences between mean shifts were 0.32 V off, where 0.25 was allowed and predicting no change gives 0.44. That supports a large change's direction, and not its size. The other quantities are unchecked. No measured shift was compared for Ba. No measured shift was compared for Lu.", "limits": "There is no silicon channel, gate metal or fixed charge, and the layer was put at the interface by hand. The potentials have no explicit long-range electrostatics. PET-MAD's energies favour large dipoles more than r²SCAN's do, so it probably exaggerates differences between layers. The slab's free faces can set its gap. The melt's height is fixed by an assumed volume for each oxide, which the added thickness mostly repeats.", "note": "This is one small glass. Its step scatters from glass to glass by 0.6 to 1.2 V, depending on the layer, so only the mean of many is a prediction. A state's shares are as the DFT code divides it among the atoms, and another division would give other shares.", "zero_of_the_shifts": "The blank only adds HfO₂ to HfO₂, which should shift nothing, yet its vacuum step lies 0.26 ± 0.05 V from that of the stack with no layer, for an unknown cause. So the zero of these shifts is unsure by about that much, and those from the blank were mostly more negative than the measured ones.", "threshold_shift_of_all_cells_V": {"mean": -0.548, "standard_error": 0.073, "cells": 128, "mean_from_the_stack_with_no_layer": -0.284}, "r2SCAN": {"vacuum_step_hafnia_less_silica_eV": -1.372, "slab_gap_eV": 4.09, "highest_filled_state_shares": {"Si": 0.01, "O": 0.91, "Hf": 0.04, "Lu": 0.05, "Ba": 0.0}, "lowest_empty_state_shares": {"Si": 0.0, "O": 0.39, "Hf": 0.61, "Lu": 0.0, "Ba": 0.0}, "threshold_shift_V": -1.03, "largest_force_left_eV_per_angstrom": 0.108, "dopants": {"Ba": {"effective_coordination_number": 6.78, "oxygen_bond_angstrom": 2.777, "share_of_its_oxygens_on_Si": 0.64, "share_of_its_oxygens_on_Hf": 0.71}, "Lu": {"effective_coordination_number": 5.39, "oxygen_bond_angstrom": 2.208, "share_of_its_oxygens_on_Si": 0.44, "share_of_its_oxygens_on_Hf": 0.6}}, "Si_O_Si_bridges": 40, "oxygens_on_one_Si": 16, "O_O_bonds": 0}, "structure_from_the_learned_potentials": {"cell_angstrom": [10.5, 10.5, 29.0], "elements": "Si O O O O O Si Si Si O O Si O O O O Si O Si O O Si Si O O O Si O O Si O O Si Si O Si O Si O O Si Si Si O O O O O Si O O O O O O O O O Si O O O Si O Si O Si O O O Si O Hf Hf Hf O O O O O O O O O O O O Hf Hf Hf O O Hf Hf Hf O Hf Hf O Hf Hf O O O O O Hf O O O Hf Hf O Hf O O O Hf O Hf O O O O O O O O Hf O O O O O O Hf Hf Hf O Hf O O O O Lu O Lu O Lu O O Lu Lu O Ba O O O Lu Ba O O O", "tags": "1110001011101001010110000001010001111000110010010101001010110110100101012222112221122111111211222121212111221111211122122111122222122121222111221111111111111111111", "positions_angstrom": [[10.175, 4.273, 12.684], [9.121, 5.476, 9.81], [4.889, 7.5, 11.826], [1.648, 9.165, 5.6], [3.771, 7.743, 5.222], [7.476, 1.032, 5.863], [3.395, 4.298, 16.484], [8.667, 5.42, 8.276], [8.017, 5.466, 10.984], [4.386, 4.283, 15.191], [5.209, 2.901, 11.287], [5.131, 8.196, 6.009], [4.115, 9.798, 14.669], [7.151, 5.95, 8.156], [3.136, 3.356, 7.165], [7.263, 6.888, 11.154], [9.757, 3.975, 6.254], [7.096, 4.2, 10.403], [4.71, 3.02, 7.138], [4.492, 0.613, 10.113], [2.05, 4.267, 9.34], [0.182, 9.459, 6.216], [2.316, 7.725, 5.918], [6.136, 0.165, 7.885], [9.752, 8.157, 5.879], [8.655, 4.036, 7.442], [6.038, 0.501, 6.326], [1.288, 0.341, 15.551], [9.465, 2.635, 5.449], [2.29, 4.032, 10.92], [4.958, 1.707, 6.2], [1.26, 6.576, 5.499], [10.224, 6.617, 6.064], [3.464, 6.841, 11.407], [4.295, 4.602, 17.819], [6.158, 2.936, 9.998], [8.944, 5.326, 12.32], [5.891, 5.716, 7.167], [1.317, 1.88, 8.467], [0.708, 3.971, 6.971], [5.971, 0.183, 9.508], [5.691, 5.238, 15.079], [0.189, 0.71, 8.626], [9.818, 6.382, 7.635], [9.987, 0.254, 13.641], [0.458, 9.828, 7.792], [9.933, 0.17, 5.5], [6.971, 1.47, 9.979], [9.016, 1.282, 6.217], [2.741, 2.474, 11.258], [6.062, 6.858, 5.993], [10.302, 0.517, 10.184], [9.345, 1.273, 7.837], [4.539, 5.926, 8.059], [3.346, 7.448, 9.883], [2.402, 7.455, 7.529], [0.391, 4.714, 14.056], [9.585, 5.311, 5.326], [4.178, 1.668, 11.366], [3.35, 5.194, 11.372], [4.741, 8.423, 7.58], [2.379, 7.317, 12.508], [10.202, 0.735, 15.176], [5.104, 2.772, 8.682], [6.328, 8.189, 11.53], [5.697, 9.625, 5.503], [1.774, 3.389, 8.036], [0.841, 4.259, 11.571], [5.662, 4.224, 6.568], [6.73, 4.658, 13.997], [3.788, 7.325, 8.335], [6.381, 9.281, 10.258], [4.307, 4.398, 23.338], [7.807, 9.65, 23.356], [6.057, 1.734, 22.241], [7.807, 0.618, 21.964], [7.751, 7.276, 18.05], [9.661, 2.253, 15.427], [6.058, 8.356, 23.725], [4.308, 3.145, 21.753], [7.81, 8.4, 21.771], [2.518, 8.056, 15.771], [2.577, 7.916, 19.907], [6.055, 5.545, 23.771], [6.054, 0.299, 23.777], [7.242, 1.228, 12.972], [6.01, 1.901, 20.186], [9.469, 6.017, 18.119], [6.131, 5.752, 18.336], [4.274, 3.215, 19.566], [6.044, 7.203, 20.107], [4.307, 0.618, 21.956], [0.851, 8.889, 16.391], [1.064, 3.273, 19.693], [4.306, 9.652, 23.353], [0.806, 0.619, 21.957], [0.807, 4.399, 23.343], [7.596, 3.013, 19.679], [4.309, 8.397, 21.77], [9.659, 0.809, 18.329], [7.805, 4.398, 23.342], [0.613, 2.112, 17.962], [2.557, 0.302, 23.774], [6.31, 1.516, 15.412], [9.595, 7.182, 20.111], [2.537, 1.782, 19.941], [2.558, 6.988, 22.25], [9.553, 3.106, 23.717], [9.548, 2.136, 20.075], [0.115, 7.945, 14.817], [4.477, 8.522, 19.379], [0.682, 8.528, 19.631], [9.56, 8.358, 23.727], [7.744, 8.45, 19.67], [6.557, 5.277, 16.456], [9.534, 10.305, 16.409], [7.807, 5.873, 21.958], [9.556, 1.736, 22.245], [9.372, 2.871, 12.697], [9.558, 6.989, 22.252], [2.559, 5.546, 23.771], [5.917, 4.374, 19.791], [9.342, 9.753, 19.567], [9.536, 5.522, 16.26], [1.086, 10.022, 18.287], [2.558, 3.106, 23.709], [0.802, 3.146, 21.759], [9.558, 0.301, 23.778], [2.557, 1.735, 22.24], [7.806, 3.146, 21.756], [0.316, 7.609, 17.857], [9.557, 5.546, 23.771], [0.808, 5.871, 21.957], [8.053, 4.716, 18.729], [0.807, 8.396, 21.77], [5.887, 0.064, 14.059], [0.807, 9.653, 23.352], [6.058, 6.988, 22.25], [6.056, 3.104, 23.71], [4.547, 8.381, 16.028], [2.647, 4.354, 19.917], [4.013, 9.737, 17.718], [4.308, 5.871, 21.953], [2.557, 8.358, 23.724], [6.033, 0.602, 17.427], [4.819, 7.297, 17.848], [0.458, 3.88, 16.295], [4.34, 0.831, 12.707], [9.028, 0.984, 11.866], [5.193, 6.795, 14.894], [6.264, 9.67, 19.18], [2.603, 1.064, 17.643], [1.624, 6.506, 14.414], [6.335, 9.387, 15.834], [8.08, 7.295, 14.852], [2.189, 5.342, 16.118], [2.525, 2.935, 16.536], [6.788, 8.964, 12.87], [7.675, 2.777, 14.342], [2.158, 9.937, 13.101], [4.512, 1.916, 18.016], [7.853, 1.664, 18.099], [0.348, 4.628, 18.426]]}, "structure_after_r2SCAN": {"cell_angstrom": [10.5, 10.5, 29.0], "elements": "Si O O O O O Si Si Si O O Si O O O O Si O Si O O Si Si O O O Si O O Si O O Si Si O Si O Si O O Si Si Si O O O O O Si O O O O O O O O O Si O O O Si O Si O Si O O O Si O Hf Hf Hf O O O O O O O O O O O O Hf Hf Hf O O Hf Hf Hf O Hf Hf O Hf Hf O O O O O Hf O O O Hf Hf O Hf O O O Hf O Hf O O O O O O O O Hf O O O O O O Hf Hf Hf O Hf O O O O Lu O Lu O Lu O O Lu Lu O Ba O O O Lu Ba O O O", "tags": "1110001011101001010110000001010001111000110010010101001010110110100101012222112221122111111211222121212111221111211122122111122222122121222111221111111111111111111", "positions_angstrom": [[9.992, 3.956, 12.516], [9.088, 5.408, 9.813], [4.844, 7.287, 11.731], [1.648, 9.165, 5.6], [3.771, 7.743, 5.222], [7.476, 1.032, 5.863], [3.024, 3.78, 16.094], [8.667, 5.42, 8.276], [7.946, 5.351, 10.952], [3.953, 3.878, 14.743], [5.138, 2.772, 11.286], [5.131, 8.196, 6.009], [3.801, 9.364, 14.316], [7.151, 5.95, 8.156], [3.136, 3.356, 7.165], [7.248, 6.799, 11.111], [9.757, 3.975, 6.254], [7.021, 4.126, 10.346], [4.71, 3.02, 7.138], [4.416, 0.542, 10.036], [2.027, 4.307, 9.304], [0.182, 9.459, 6.216], [2.316, 7.725, 5.918], [6.136, 0.165, 7.885], [9.752, 8.157, 5.879], [8.655, 4.036, 7.442], [6.038, 0.501, 6.326], [0.928, -0.152, 15.253], [9.465, 2.635, 5.449], [2.179, 3.943, 10.867], [4.958, 1.707, 6.2], [1.26, 6.576, 5.499], [10.224, 6.617, 6.064], [3.381, 6.709, 11.355], [3.939, 4.0, 17.431], [6.097, 2.85, 10.013], [8.829, 5.124, 12.299], [5.891, 5.716, 7.167], [1.317, 1.88, 8.467], [0.708, 3.971, 6.971], [5.898, 0.104, 9.486], [5.279, 4.821, 14.67], [0.189, 0.71, 8.626], [9.818, 6.382, 7.635], [9.708, -0.166, 13.303], [0.458, 9.828, 7.792], [9.933, 0.17, 5.5], [6.911, 1.368, 10.001], [9.016, 1.282, 6.217], [2.645, 2.392, 11.132], [6.062, 6.858, 5.993], [10.296, 0.44, 10.162], [9.345, 1.273, 7.837], [4.539, 5.926, 8.059], [3.28, 7.388, 9.861], [2.402, 7.455, 7.529], [0.261, 4.215, 13.891], [9.585, 5.311, 5.326], [4.06, 1.578, 11.308], [3.245, 5.064, 11.392], [4.741, 8.423, 7.58], [2.247, 7.187, 12.383], [9.852, 0.251, 14.854], [5.104, 2.772, 8.682], [6.239, 8.045, 11.446], [5.697, 9.625, 5.503], [1.774, 3.389, 8.036], [0.68, 4.104, 11.423], [5.662, 4.224, 6.568], [6.356, 4.34, 13.578], [3.788, 7.325, 8.335], [6.298, 9.176, 10.2], [3.861, 3.748, 22.939], [7.361, 9.0, 22.957], [5.61, 1.083, 21.842], [7.361, -0.032, 21.565], [7.309, 6.7, 17.626], [9.323, 1.76, 15.127], [5.612, 7.706, 23.326], [3.862, 2.495, 21.354], [7.364, 7.75, 21.372], [2.155, 7.623, 15.511], [2.122, 7.263, 19.521], [5.608, 4.895, 23.372], [5.607, -0.351, 23.378], [6.974, 0.992, 12.899], [5.597, 1.266, 19.756], [8.997, 5.416, 17.702], [5.684, 5.144, 17.952], [3.834, 2.637, 19.193], [5.611, 6.554, 19.714], [3.861, -0.033, 21.557], [0.423, 8.352, 16.032], [0.631, 2.688, 19.326], [3.86, 9.002, 22.954], [0.36, -0.031, 21.558], [0.36, 3.749, 22.944], [7.168, 2.427, 19.299], [3.863, 7.747, 21.371], [9.268, 0.225, 17.989], [7.359, 3.747, 22.943], [0.221, 1.545, 17.594], [2.11, -0.348, 23.375], [5.952, 1.2, 15.296], [9.14, 6.545, 19.714], [2.093, 1.195, 19.58], [2.112, 6.338, 21.851], [9.107, 2.456, 23.318], [9.133, 1.513, 19.703], [-0.221, 7.348, 14.482], [4.028, 7.888, 19.003], [0.232, 7.884, 19.228], [9.114, 7.708, 23.328], [7.303, 7.828, 19.28], [6.132, 4.69, 16.053], [9.149, 9.773, 16.018], [7.361, 5.223, 21.559], [9.11, 1.086, 21.846], [9.13, 2.61, 12.425], [9.112, 6.339, 21.852], [2.112, 4.896, 23.372], [5.489, 3.762, 19.44], [8.894, 9.13, 19.166], [9.014, 4.834, 15.866], [0.659, 9.435, 17.956], [2.112, 2.456, 23.31], [0.356, 2.496, 21.36], [9.112, -0.349, 23.379], [2.111, 1.085, 21.841], [7.36, 2.496, 21.357], [-0.164, 7.024, 17.435], [9.11, 4.896, 23.372], [0.362, 5.22, 21.558], [7.586, 4.129, 18.339], [0.361, 7.746, 21.37], [5.58, -0.206, 13.92], [0.36, 9.003, 22.953], [5.611, 6.338, 21.851], [5.609, 2.454, 23.311], [4.174, 7.973, 15.706], [2.213, 3.776, 19.499], [3.586, 9.186, 17.431], [3.862, 5.221, 21.554], [2.111, 7.708, 23.324], [5.62, 0.085, 17.258], [4.409, 6.725, 17.455], [0.13, 3.366, 15.976], [4.103, 0.688, 12.615], [8.696, 0.737, 11.653], [4.797, 6.384, 14.572], [5.811, 9.047, 18.895], [2.167, 0.498, 17.236], [1.445, 6.076, 14.138], [5.944, 9.022, 15.654], [7.716, 6.842, 14.564], [1.846, 4.884, 15.898], [2.166, 2.405, 16.095], [6.654, 8.794, 12.795], [7.324, 2.515, 14.285], [1.85, 9.76, 12.732], [4.033, 1.362, 17.66], [7.486, 1.093, 17.746], [-0.122, 4.064, 18.099]]}, "run_times": ["melt and quench of 2 cells with the learned potential PET-MAD, 64 runs (163 atoms): 1,997 to 6,034 s each on 4 vCPUs (AMD EPYC, Intel Xeon).", "r²SCAN relaxation, 128 runs (163 atoms): 150 to 2,032 s each on 16 vCPUs (AMD EPYC, Intel Xeon).", "HSE06 single point, 4 runs (163 atoms): 460 to 1,134 s each on 16 vCPUs (AMD EPYC, Intel Xeon)."]}